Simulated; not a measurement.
{"formula": "Sr2BiF", "space_group": "Cmce", "property": "orbital make-up of the electronic states", "method": {"name": "r²SCAN+rVV10, with Löwdin's projections of the states", "program": "our DFT code", "known_error": "In our tests on 61 crystals, our DFT code and VASP agreed within 0.05 eV on a centre and 1 point on a share nine times in ten, but another choice of orbitals often changes a share by 10 to 60% of itself, and typically moves a centre by 0.1 eV, or by 0.3 for an early metal's d and 0.7 for a metal's p."}, "notes": ["Our DFT code projects the states on free atoms' orbitals, made orthogonal by Löwdin's method, and our own script averages over energy, so counts and shares are approximate.", "A shell's centre is the mean energy of the middle 80% of its filled states, over all its element's atoms, and its marks are the means around their 10% and 90% points. Its count includes its share of the bonds, so a formally empty shell has one too.", "What a shell has below the lowest energy that is counted, as in the 2s bands of N, O and F, is left out, so its count can be short.", "Energies are from the valence-band top, and states are counted down to −12 eV, or −17 for Bi 6s. A shell may have gaps between its marks, so its centre is a mean and needn't be a level. Weight in a distant band can pull a mark far out, and the centre too.", "The shares of the highest filled and the lowest empty state are means over any states that are degenerate with them. Those within 0.3 eV can differ, since a flatter band nearby can outweigh that state.", "The empty d shell of Sr is projected on for the shares, and not for the counts.", "The d shell of Sr is wide enough to take in part of the neighbours' states, so its weight in the filled states can be too high.", "These states are calculated without spin–orbit coupling, which would split Bi 6p.", "The remaining notes are on the crystal's structure and ground state.", "Without spin–orbit coupling, the gap in r²SCAN+rVV10 of a compound of Pb, Bi or Po can be far wider than the real one, as it is in PbTe and Bi₂Te₃.", "With spin–orbit coupling a gap in r²SCAN+rVV10 is usually too narrow, so it needn't be nearer the real one than the gap without."], "caution": "Some of these results are doubtful; see the notes after them.", "structure": {"cell": {"a": 7.237, "b": 14.183, "c": 9.511}, "sites": [["Sr", "8e", 0.25, 0.148, 0.25], ["Sr", "8f", 0, 0.1166, 0.609], ["Bi", "8f", 0, 0.1651, 0.9413], ["F", "8f", 0, 0.0569, 0.3632]], "relaxed_in": "r²SCAN+rVV10", "starting_structure": "a calculated one from the Alexandria database"}, "values": {"filled_shells": {"Bi 6s": {"electrons_per_atom": 1.8, "centre_eV": -10.06, "lower_mark_eV": -10.3, "upper_mark_eV": -9.9}, "Bi 6p": {"electrons_per_atom": 4.9, "centre_eV": -1.53, "lower_mark_eV": -2.5, "upper_mark_eV": -0.7}, "F 2p": {"electrons_per_atom": 5.8, "centre_eV": -7.53, "lower_mark_eV": -7.8, "upper_mark_eV": -7.4}}, "shares_within_0.3_eV_of_the_valence_band_top_percent": {"Bi 6p": 77, "Sr 4d": 19, "F 2p": 1, "the rest": 3}, "shares_within_0.3_eV_of_the_conduction_band_bottom_percent": {"Sr 4d": 22, "Bi 6s": 17, "Bi 6p": 5, "F 2p": 1, "the rest": 56}, "shares_of_the_highest_filled_state_percent": {"Bi 6p": 86, "Sr 4d": 12, "F 2p": 1, "the rest": 2}, "shares_of_the_lowest_empty_state_percent": {"Bi 6s": 21, "Sr 4d": 11, "the rest": 67}}, "ground_state": {"method": "r²SCAN+rVV10", "program": "our DFT code", "energy_above_hull_meV_per_atom": 99, "magnetic_order": "none"}, "notes_on_the_results": {"notes": ["The rest of the states lies in shells that aren't named, such as most elements' outer s, or in no orbital, as between the atoms. At the conduction-band bottom it is so large that the named shells are a poor description. Most metals' empty p shells aren't projected on, so their neighbours' counts and shares take in part of that weight."]}, "run_times": {"this_property": ["Our DFT code, r²SCAN+rVV10 single point with density of states, 2 runs (16 atoms, 75 k-points, 486-point k-mesh for the density of states): 45 to 52 s each on 16 vCPUs (AMD EPYC).", "Of these, the runs added for the analysis of the shells (methods run: r²SCAN+rVV10) used 14 vCPU-minutes.", "Of these, the runs added for the analysis of the band edges (methods run: r²SCAN+rVV10) used 12 vCPU-minutes.", "A calculation may also rest on runs that weren't added for it."]}}